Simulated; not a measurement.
{"fragment": "CH", "formula": "CH", "covered_by": "Al(CH3)*, 7 in the cell, or 7.7 a nm²", "face": "CoAl(110)", "about": "Part of a network of reactions for the thermal atomic layer deposition of CoAl on itself. The slab was cut from the crystal at rev-vdW-DF2's lattice (a = 2.839 Å), and is 6.2 Å thick, with its lowest 50% of atoms held and Al and Co outermost. It's the face that NiAl and RhAl have lowest in rev-vdW-DF2, and its surface energy is 5% above that of CoAl's own lowest, (210), at the middle of the film's range of chemical potentials. In rev-vdW-DF2's tests of this slab with Cl, CO and an adatom, a finer k-mesh than the energies' moved an energy of adsorption by up to 0.02 eV (0.8%), a wider cell (where the site was the same) by 0.006 eV (0.3%), and more held layers by 0.04 eV (1.9%), where the percentages are of those energies' mean size. The clean slab has no moment in rev-vdW-DF2, but r²SCAN+rVV10 has a magnetic state that is 41 meV an atom lower, which isn't used.", "method": "Plane-wave PAW DFT in our DFT code. rev-vdW-DF2 made the structures and vibrations, from starts that learned potentials proposed, and r²SCAN+rVV10, optB88-vdW and RPBE are single points on those structures. optB88-vdW is close kin to rev-vdW-DF2, so their agreement shows little. RPBE has no dispersion, so it binds large fragments too weakly, to the slab and to each other. A star marks what is adsorbed. Energies are electronic, with no zero-point energy unless they say so. PET-MAD ran with D3 dispersion. The slab is Al32Co32, with its lowest 32 atoms held, in a cell of 0.91 nm² by 25 Å, with a dipole correction. Its k-mesh is 2×2 shifted for structures and 3×3 shifted for energies, which are extrapolated from a Gaussian smearing of 0.2 eV. Each energy had a search for lower electronic states. rev-vdW-DF2's also tested for a magnet, and the other methods have spin only where it found one. In a bond or a structure the slab's atoms are marked (s) and the layer's (l), and z is from the slab's highest atom under the layer alone. Atoms count as bonded within 1.22 times the sum of their covalent radii plus 0.1 Å, and hollows of different stacking aren't told apart. Wavenumbers are with the slab held still, so by the reduced mass the stretch of a bond to one of its atoms is too low, by up to about half where that atom is much the lighter. The layer is held still too, so the stretch of a heavy atom's bond to one of its light atoms can be several times too low. The layer's copies are spectators, and whatever the equation names is added to them. Every structure has that same count, which stay whole on the slab but are arranged anew, and its energy is taken against the layer alone, as its own search arranged it, which needn't be the lowest way. What is added can squeeze the spectators into the rest of a small cell, which can cost more than on a wide face at this coverage. Only a metal atom that is added, bare or in a complex, may bond to spectators, and not if one of its ligands is their like. Any other bond to one counts as another species, and so as another step. Whether such a layer would form, or last at a process's temperature, isn't tested here.", "the_layer_alone_in_rev-vdW-DF2": {"copies_by_their_bonds": {"Al to 2 Al and 2 Co": 7}, "contacts_of_bonding_length_between_copies": {"Al–Al": 6}}, "known_errors": ["Against 9 binding energies of H, O and small molecules on Ru, Rh and Ir, derived from measurements, the mean absolute error was 0.33 eV (29% of the mean size) in rev-vdW-DF2, 0.49 (43%) in r²SCAN+rVV10, 0.33 (29%) in optB88-vdW and 0.29 (25%) in RPBE. In rev-vdW-DF2, all of them were too strong. RPBE's error is mostly that of NH₃ and two alkanes, which it binds too weakly or not at all. In rev-vdW-DF2, 7 differences between them of over 0.2 eV (0.61 on average) were 25% off, and 100% had the right sign. So rev-vdW-DF2 missed our pass mark (0.2 eV and 25%, with differences under 50% off and 85% right in sign). Trends between faces are barely tested. No measured case had a halogen, a precursor or a large ligand, or was on Mo or a compound.", "That check is of clean faces. Among spectators only two values were checked, water's binding among O on Ru and CO's barrier to burning among O on Rh (with 0.44 of a layer, against the measured 0.5), and the mean absolute error was 0.18 eV (20% of the mean size) in rev-vdW-DF2, 0.33 (37%) in r²SCAN+rVV10, 0.18 (21%) in optB88-vdW and 0.27 (30%) in RPBE. These are too few for a pass.", "A lower arrangement may exist. A fragment that is no step's reactant has seldom had such a start.", "Of 161 random states and tops on covered faces, a search twice as long from another seed found one lower by over 0.1 eV for 29 (18%), by 1.12 eV at most, and only a higher one for 25. It found one for 1 of the 2 that had none.", "In 14 random cases with no spin in the narrower cells, VASP's r²SCAN+rVV10 gave the saddles' heights over their two ends within 0.008 eV of this program's on average (1.0% of their mean size), and 0.04 eV at worst."], "search": "The learned potential PET-MAD relaxed 72 starts, and then 32 changes to the lowest. Some were set aside, as it bonded to a spectator (23 starts); a spectator broke up (20 starts). Another learned potential relaxed the lowest again. DFT relaxed 3 of the proposed structures.", "reaction": "CH4(g) → CH* + 1.5 H2(g)", "its_energy_eV": {"covered": {"rev-vdW-DF2": 1.62, "r²SCAN+rVV10": 1.75, "optB88-vdW": 1.67, "RPBE": 2.02, "range": "0.40 eV, 23% of their mean size (0.13 eV without RPBE)", "signs": "agree"}, "clean": {"rev-vdW-DF2": 0.88, "r²SCAN+rVV10": 0.9, "optB88-vdW": 0.93, "RPBE": 1.24}}, "rise_from_the_clean_face_eV": {"rev-vdW-DF2": 0.74, "r²SCAN+rVV10": 0.86, "optB88-vdW": 0.74, "RPBE": 0.77, "range": "0.12 eV, 15% of their mean size (0.12 eV without RPBE)", "signs": "agree"}, "in_rev-vdW-DF2": {"bonded": "C to 2 Al and 2 Co", "bonded_on_the_clean_face": "C to 2 Al and 2 Co", "bonds_to_the_slab_Å": {"C1–Co(s)": [1.88, 1.88], "C1–Al(s)": [2.28, 2.34]}, "own_bonds_Å": {"C1–H2": 1.1}, "bader_charge_e": "not given, as its basins were doubtful", "work_function_eV": {"the_layer_alone": 4.14, "with_it": 4.06}, "moment_of_the_cell_μB": 2.6, "wavenumbers_cm-1": "185 482 580 700 947 2986", "to_the_nearest_spectators_Å": ["C1–Al(l) 2.78", "C1–Al(l) 2.80", "C1–Al(l) 3.95"], "structure_Å": "C1 0.00 0.00 1.14; H2 0.00 0.00 2.24; Al(s) -1.63 1.15 -0.09; Al(s) 1.61 -1.14 -0.01; Co(s) 0.79 1.16 -0.11; Co(s) -0.83 -1.12 -0.12; Al(l) -1.65 -2.15 1.79; Al(l) 1.51 2.26 1.80; Al(l) -3.17 2.24 1.87"}, "doubts": ["Some of these results are doubtful; see the notes after them."], "notes_on_the_results": {"doubts": ["CH* has a moment, but r²SCAN+rVV10 would make the whole slab a magnet. So that method ran without spin, and its energy includes rev-vdW-DF2's change with spin, of -0.03 eV.", "CH* has a moment in RPBE that differs from rev-vdW-DF2's by over 2 μB, so that energy may include the slab's own magnetism."]}, "run_times": ["a search for a fragment's layers with the learned potential PET-MAD (119 atoms): 3,109 s on 16 vCPUs (AMD EPYC).", "anneals by molecular dynamics, and relaxations with a learned potential, and not DFT (99 atoms): 102 s on one shared H100.", "relaxations with a learned potential, and not DFT, 2 runs (99 to 101 atoms): 2 s each on one shared H100.", "rev-vdW-DF2 relaxation of a slab in our DFT code, 6 runs (99 to 101 atoms): 83 to 166 s each on 16 vCPUs (AMD EPYC, Intel Xeon).", "rev-vdW-DF2 single point on a slab in our DFT code, with a search for lower electronic states, 4 runs (99 to 101 atoms): 28 to 1,133 s each on 16 vCPUs (AMD EPYC, Intel Xeon).", "a search for a fragment's poses with the learned potential PET-MAD (66 atoms): 103 s on 16 vCPUs (AMD EPYC).", "a search for a fragment's poses among spectators with the learned potential PET-MAD (101 atoms): 632 s on 16 vCPUs (Intel Xeon).", "r²SCAN+rVV10 single point on a slab in our DFT code, with a search for lower electronic states, 2 runs (99 to 101 atoms): 110 to 118 s each on 16 vCPUs (AMD EPYC).", "optB88-vdW single point on a slab in our DFT code, with a search for lower electronic states (99 atoms): 41 s on 16 vCPUs (AMD EPYC).", "RPBE single point on a slab in our DFT code, with a search for lower electronic states (99 atoms): 25 s on 16 vCPUs (AMD EPYC).", "rev-vdW-DF2 force constants of an adsorbate by finite differences in our DFT code (101 atoms): 265 s on 16 vCPUs (Intel Xeon).", "optB88-vdW single point on a slab in our DFT code, with a search for lower electronic states (101 atoms): 481 s on 32 vCPUs (AMD EPYC).", "RPBE single point on a slab in our DFT code, with a search for lower electronic states (101 atoms): 107 s on 32 vCPUs (AMD EPYC)."]}